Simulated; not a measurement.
{"material": "amorphous Si₄O₅N₂", "defect": "Zr in place of Si", "method": "These results are calculated by density functional theory, in the hybrid HSE06 unless a key names another functional. The film is modelled by 6 periodic cells, with no surface, which were chosen from 32 for a low energy, a wide gap and few dangling bonds. First learned NEP potentials quenched them from the melt at about 4 K/ps and a chosen density, with springs against gas molecules, and the learned PET-MAD-S 1.6 annealed those. r²SCAN then aged each by keeping whichever of over 100 local disturbances lowered it, and r²SCAN+rVV10 relaxed it to zero stress. Plain r²SCAN then relaxed its atoms once more. Each site is a random Si atom of a cell. The film only relaxes about the defect, and isn't melted or annealed with it, so an impurity that was there during growth may be bonded otherwise. Our plane-wave PAW DFT code relaxed each charge at fixed volume and spin, first in r²SCAN (500 eV) from distorted starts and from the neighbouring charges' structures, and then in HSE06 (450 eV) from the best of those, at the k-point (¼, ¼, ¼), with Γ too for the band edges. Spin–orbit coupling and zero-point motion are left out. Charged cells have Kumagai and Oba's correction, and vertical levels that of Gake et al., both in our own code, with the film's dielectric constants from perturbation theory in r²SCAN, at Γ in one to three of its cells.", "known_error": "In our tests, mostly on vacancies, H and main-group guests in oxides and nitrides, a site's thermodynamic level in HSE06 moved by 0.05 eV in VASP at the same structures (root mean square), by 0.2 in a cell four times as large, and by 0.2 with 60% more starts, which moved a mean of six sites by 0.1. Most hardly moved, and a few by 1 eV or more. Those starts moved HSE06's vertical levels by 0.4 eV, and formation energies in both HSE06 and r²SCAN by 0.2, apart from two sites in Si₃N₄. Where we compared them, HSE06's gaps of such cells lay from about 1.5 eV under measured ones (SiO₂ and AlN) to about 1 over (Nb₂O₅), so whether a level near an edge is in a real film's gap isn't settled.", "check_against_measurements": "We found no measured level of an identified defect in an amorphous nitride. In HSE06, eleven vertical levels in amorphous oxides were 0.9 eV from measured absorption, photoemission and detrapping energies (root mean square), which misses our bar of 0.6, though an absorption also has the attraction that these leave out. The error in a change was 1.2 eV, against 2.1 for predicting none. HSE06's thermodynamic levels in two silicate glasses failed against redox potentials in melts: under 80% of pairs were in order, and changes were worse than predicting none. A melt compensates each charge and these cells don't, and the errors follow the defect's charge, by about 1 eV for each unit.", "warnings": ["Some of these results are doubtful; see the notes after them."], "definitions": "A level is the Fermi level at which two relaxed charges are equal in energy, whatever barrier lies between them. A vertical level keeps the atoms of its first charge, and has no attraction between electron and hole. Each method's edges are its own highest filled and lowest empty levels of the same cell with nothing added. They can be tail states, and they and the film's own traps can lie on the miscoordinated atoms that a fast quench leaves. U is the level at which a charge gains an electron less that at which it loses one. It is given only at sites where every carrier is on or beside the defect, and the spin on the Zr changes in both steps with no bond between anions made or broken, so its mean needn't be the difference of the mean levels. A carrier counts as spread if under about half of it lies in a sphere of 15 atoms' volume. So small a cell can't hold a shallow, hydrogen-like state. A state with no unpaired electron is spin-restricted. Each method has its own state of each charge, which is the lowest that it found, except that one with a spread carrier has to be 0.7 eV lower to count, and one with a carrier trapped elsewhere 0.5 eV. Charges that weren't tried can be lower, as the film itself can trap further carriers. A bond is any contact within 0.45 Å of the covalent radii's sum that no third atom bridges at over 80°. Formation energies have the Fermi level at the method's own valence edge, and exchange atoms with ω-Zr and Si. They leave out what the glass itself gained, where undoing the defect shows a gain. If the Zr held all the change, its formal valence would be the charge plus 4. An atom's spin or share is that in its Voronoi cell.", "charges_tried": ["+1", "0", "−1"], "site": "5 of 6", "place_angstrom": [6.75, 7.35, 8.24], "bonds_of_the_Si_that_was_there_in_r2scan": "O at 1.63, O at 1.66, N at 1.68, N at 1.72 Å", "the_host_cells_atoms_by_number_of_bonds_in_r2scan": {"N": {"2": 1, "3": 19}, "O": {"2": 49, "3": 1}, "Si": {"4": 40}}, "structure_before_relaxing_made_from_the_r2scan_host": {"lattice_angstrom": [[11.436, -0.091, 0.064], [-0.092, 11.406, 0.148], [0.065, 0.148, 11.152]], "positions_angstrom": {"N1": [10.45, 8.49, 7.92], "N2": [9.74, 11.21, 1.17], "N3": [2.96, 6.52, 1.05], "N4": [5.6, 7.33, 1.32], "N5": [2.16, 5.39, 9.82], "N6": [3.51, 3.82, 0.92], "N7": [4.33, 5.38, 3.16], "N8": [11.22, 1.05, 9.98], "N9": [2.45, 9.31, 1.1], "N10": [0.33, 5.61, 5.06], "N11": [7.03, 7.51, 9.93], "N12": [4.31, 1.19, 1.29], "N13": [8.2, 6.93, 7.5], "N14": [7.2, 0.73, 1.1], "N15": [5.28, 9.98, 1.99], "N16": [6.26, 11.31, 6.02], "N17": [2.19, 2.65, 9.19], "N18": [9.1, 6.66, 4.91], "N19": [1.09, 6.95, 7.54], "N20": [9.8, 6.37, 9.81], "O21": [4.19, 5.6, 5.84], "O22": [6.23, 3.07, 0.58], "O23": [2.22, 8.06, 9.94], "O24": [4.86, 5.73, 10.52], "O25": [0.94, 4.33, 7.57], "O26": [7.29, 8.11, 3.23], "O27": [6.69, 2.39, 7.07], "O28": [11.41, 8.08, 5.4], "O29": [8.11, 5.45, 2.86], "O30": [5.93, 6.0, 7.82], "O31": [3.61, 6.83, 8.09], "O32": [10.62, 11.05, 7.28], "O33": [7.74, 1.95, 4.75], "O34": [1.38, 9.65, 6.94], "O35": [5.77, 0.77, 3.4], "O36": [5.89, 3.79, 4.95], "O37": [8.21, 4.31, 6.11], "O38": [3.22, 10.98, 3.24], "O39": [0.96, 0.05, 1.4], "O40": [11.27, 3.72, 9.96], "O41": [10.38, 4.05, 3.48], "O42": [2.35, 0.18, 10.29], "O43": [8.47, 3.08, 1.95], "O44": [10.83, 7.11, 2.96], "O45": [11.01, 2.24, 1.1], "O46": [3.73, 8.16, 3.11], "O47": [1.71, 4.38, 3.02], "O48": [0.44, 7.33, 0.61], "O49": [10.23, 5.76, 7.17], "O50": [0.22, 10.03, 10.8], "O51": [4.71, 2.51, 9.94], "O52": [1.6, 0.58, 7.84], "O53": [6.08, 8.7, 7.55], "O54": [3.87, 2.71, 3.37], "O55": [4.31, 1.54, 7.54], "O56": [10.2, 5.16, 1.26], "O57": [7.99, 11.05, 3.52], "O58": [0.58, 2.87, 4.9], "O59": [8.27, 10.01, 7.29], "O60": [7.67, 9.54, 1.24], "O61": [1.11, 0.33, 5.26], "O62": [4.05, 4.14, 7.96], "O63": [9.16, 7.47, 0.86], "O64": [9.38, 10.39, 9.61], "O65": [6.46, 6.28, 4.73], "O66": [7.49, 5.68, 11.44], "O67": [6.15, 11.28, 8.44], "O68": [10.83, 0.9, 3.4], "O69": [8.9, 2.52, 10.7], "O70": [1.83, 1.58, 3.05], "Si71": [0.71, 1.43, 4.19], "Si72": [5.82, 1.01, 7.18], "Si73": [3.29, 4.06, 2.65], "Si74": [7.16, 3.13, 5.7], "Si75": [1.98, 7.77, 0.42], "Si76": [6.14, 6.56, 11.08], "Si77": [6.46, 8.71, 1.93], "Si78": [10.53, 6.76, 1.38], "Si79": [0.43, 4.24, 4.03], "Si80": [8.2, 10.95, 1.85], "Si81": [5.21, 5.24, 4.64], "Si82": [10.77, 6.86, 4.54], "Si83": [9.67, 10.0, 8.05], "Si84": [0.43, 5.59, 6.76], "Si85": [7.76, 6.69, 3.84], "Si86": [3.83, 2.69, 8.61], "Si87": [10.4, 10.98, 10.72], "Si88": [9.7, 7.01, 8.34], "Si89": [2.21, 6.85, 8.86], "Si90": [10.54, 2.49, 10.7], "Si91": [0.77, 11.15, 6.87], "Si92": [4.67, 2.62, 0.38], "Si93": [5.69, 0.29, 1.81], "Si94": [3.62, 9.64, 2.38], "Si95": [8.71, 5.83, 6.33], "Si96": [0.4, 8.38, 6.9], "Si97": [3.38, 1.22, 2.77], "Si98": [1.27, 4.06, 9.17], "Si99": [7.68, 2.35, 0.74], "Si100": [6.68, 10.19, 7.3], "Si101": [4.44, 5.62, 7.44], "Si102": [7.05, 0.5, 4.37], "Si103": [8.53, 6.79, 10.74], "Si104": [4.18, 6.84, 2.22], "Si105": [1.48, 10.52, 0.4], "Si106": [1.43, 1.13, 9.33], "Si107": [9.27, 4.42, 2.36], "Si108": [3.35, 5.38, 11.11], "Si109": [11.04, 0.76, 1.8], "Zr110": [6.75, 7.35, 8.24]}}, "gap_in_hse06_ev": 5.08, "gap_in_r2scan_ev": 4.14, "levels": [{"charges": "+1/0", "above_valence_edge_in_hse06_ev": 0.33, "below_conduction_edge_in_hse06_ev": 4.75, "above_valence_edge_in_r2scan_ev": -0.26, "notes_on_hse06": ["Here a carrier lies mainly on the film's atoms beyond the defect's first neighbours at charge +1, in a trap that the film has anyway or that the defect made."]}, {"charges": "0/−1", "above_valence_edge_in_hse06_ev": 4.77, "below_conduction_edge_in_hse06_ev": 0.32, "above_valence_edge_in_r2scan_ev": 4.05}], "vertical_levels": [{"from_charge": "0", "to_charge": "−1", "above_valence_edge_in_hse06_ev": 5.73, "below_conduction_edge_in_hse06_ev": -0.65, "notes_on_hse06": ["Here it lies within the conduction band."]}, {"from_charge": "−1", "to_charge": "0", "above_valence_edge_in_hse06_ev": 2.28, "below_conduction_edge_in_hse06_ev": 2.81}], "states_in_hse06": [{"charge": "+1", "unpaired_electrons": 1, "carriers": "some trapped elsewhere in the film", "lowest_of_the_charges_tried_at_fermi_levels": "below 0.33 eV", "formation_energy_in_r2scan_ev": -0.58, "correction_included_in_hse06_ev": 0.52, "bonds_of_the_added_Zr": "O at 1.96, O at 2.00, N at 2.06, N at 2.06, O at 2.50 Å", "atoms_with_most_spin": [{"atom": "N20", "spin": 0.81, "from_the_added_atom_angstrom": 3.8, "bonds": "Si at 1.67, Si at 1.70 Å"}], "unpaired_electrons_tried_in_either_method": [1], "starts": {"HSE06": 3, "r²SCAN": 9}, "largest_force_ev_per_angstrom": 0.012, "relaxed_positions_of_atoms_that_moved_over_0.15_angstrom": {"N4": [5.62, 7.32, 1.49], "N11": [7.05, 7.61, 10.19], "N13": [8.12, 6.79, 7.59], "O21": [4.08, 5.51, 5.74], "O23": [2.36, 8.01, 9.91], "O30": [5.94, 5.43, 7.62], "O31": [3.84, 6.69, 8.09], "O53": [5.86, 8.9, 7.31], "O62": [3.74, 3.97, 7.81], "O63": [9.33, 7.55, 0.82], "Si76": [6.18, 6.58, 11.29], "Si89": [2.36, 6.8, 8.83], "Si101": [4.39, 5.32, 7.3], "Si103": [8.48, 6.89, 10.89], "Zr110": [6.26, 7.27, 8.32]}}, {"charge": "0", "unpaired_electrons": 0, "lowest_of_the_charges_tried_at_fermi_levels": "above 0.33 eV and below 4.77 eV", "formation_energy_in_r2scan_ev": -0.83, "bonds_of_the_added_Zr": "O at 1.98, O at 2.01, N at 2.01, N at 2.04, O at 2.59 Å", "unpaired_electrons_tried_in_either_method": [0], "starts": {"HSE06": 1, "r²SCAN": 9}, "largest_force_ev_per_angstrom": 0.022, "relaxed_positions_of_atoms_that_moved_over_0.15_angstrom": {"N4": [5.63, 7.32, 1.47], "N11": [7.07, 7.59, 10.19], "O30": [5.93, 5.45, 7.63], "O31": [3.81, 6.71, 8.1], "O53": [5.84, 8.95, 7.34], "O62": [3.74, 4.0, 7.8], "O67": [6.26, 11.39, 8.41], "Si76": [6.22, 6.56, 11.27], "Si101": [4.39, 5.36, 7.31], "Zr110": [6.32, 7.3, 8.31]}}, {"charge": "−1", "unpaired_electrons": 1, "carriers": "on or beside the defect", "lowest_of_the_charges_tried_at_fermi_levels": "above 4.77 eV", "formation_energy_in_r2scan_ev": 3.22, "correction_included_in_hse06_ev": 0.18, "bonds_of_the_added_Zr": "O at 1.99, N at 2.00, O at 2.02, N at 2.06 Å", "atoms_with_most_spin": [{"atom": "Si88", "spin": 0.33, "from_the_added_atom_angstrom": 2.8, "bonds": "N at 1.62, N at 1.70, N at 1.72 Å"}, {"atom": "Zr110", "spin": 0.25}], "other_minima": [{"uncorrected_energy_over_this_in_hse06_ev": 0.06, "unpaired_electrons": 1}], "unpaired_electrons_tried_in_either_method": [1], "starts": {"HSE06": 2, "r²SCAN": 9}, "largest_force_ev_per_angstrom": 0.036, "relaxed_positions_of_atoms_that_moved_over_0.15_angstrom": {"N4": [5.62, 7.27, 1.56], "N11": [7.01, 7.64, 10.34], "N13": [8.18, 6.81, 7.39], "N16": [6.2, 11.51, 5.95], "N20": [9.73, 6.55, 9.83], "O27": [6.64, 2.54, 7.02], "O30": [5.96, 5.61, 7.78], "O37": [8.27, 4.28, 5.97], "O44": [11.0, 7.08, 2.99], "O49": [10.28, 5.44, 7.16], "O53": [5.88, 9.04, 7.32], "O59": [8.26, 10.18, 7.15], "O62": [3.84, 4.08, 7.9], "O63": [9.22, 7.47, 1.04], "O67": [6.25, 11.48, 8.38], "Si72": [5.81, 1.16, 7.15], "Si76": [6.2, 6.53, 11.33], "Si88": [9.32, 7.39, 8.5], "Si95": [8.89, 5.73, 6.36], "Si100": [6.67, 10.41, 7.19], "Si103": [8.52, 6.87, 10.89], "Zr110": [6.55, 7.46, 8.33]}}], "notes_on_the_results": {"warnings": ["HSE06 often shares a hole between two O in silica, as at five of our six sites of Al there, where spin resonance finds it on one."]}}